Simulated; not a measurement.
{"series": "A free film of a compound in the phase monoclinic (P2₁/c) with (111) faces, 5 layers of cations thick, at its crystal's own lattice, with 4 × (O added as a peroxide) on each face of the cell", "what_changes": "the compound", "about": "These values are gathered from the members' own records, and the series may have further members that aren't given here. A pair of members is compared in the methods that have both. The methods disagree on it if two put it in opposite orders, each by more than any stated margin, and it's otherwise too close to tell if one is within that margin. Signs are counted likewise. A percentage is null where the mean size is within the margin. Agreement between methods doesn't show that they're right.", "quantities": [{"quantity": "the mean surface energy of its two faces, against free O2 at 0 K, in J/m²", "methods_and_checks": ["Single points, in VASP unless another code is named, on r²SCAN+rVV10 structures that the learned potential PET-MAD searched, at 0 K with static nuclei. One-shot HSE06 is HSE06's energy and levels on r²SCAN+rVV10's orbitals, without self-consistency. It hasn't been checked against measurements. A search with twice the effort, from another seed, found a lower form, by over 0.02 J/m², in 3 of 34 films with an ending or moved ions that keep their phase. The largest gain was 0.09 J/m², or 8% of their mean surface energy. The records give the forms so found, but a film with no such start may have missed as much."], "members": [{"member": "HfO2", "r²SCAN+rVV10": 2.238, "r²SCAN": 2.148, "PBEsol": 1.845, "LDA": 1.632, "one-shot HSE06": 2.227}, {"member": "ZrO2", "r²SCAN+rVV10": 2.026, "r²SCAN": 1.945, "PBEsol": 1.652, "LDA": 1.449, "one-shot HSE06": 2.031}, {"member": "Hf0.5Zr0.5O2", "r²SCAN+rVV10": 2.128, "r²SCAN": 2.043, "PBEsol": 1.746, "LDA": 1.538, "one-shot HSE06": 2.126}], "agreement": {"margin": 0.02, "all methods": {"on_each_member's_sign": {"agree": 3, "disagree": 0}, "on_each_pair's_order": {"agree": 3, "disagree": 0}}, "r²SCAN against r²SCAN+rVV10": {"on_each_member's_sign": {"agree": 3, "disagree": 0}, "on_each_pair's_order": {"agree": 3, "disagree": 0}, "mean_difference": -0.0853, "mean_absolute_difference_as_percent_of_the_mean_size": 4.0, "mean_absolute_difference_in_changes_between_members_as_percent_of_their_mean_size": 4.2}, "PBEsol against r²SCAN+rVV10": {"on_each_member's_sign": {"agree": 3, "disagree": 0}, "on_each_pair's_order": {"agree": 3, "disagree": 0}, "mean_difference": -0.383, "mean_absolute_difference_as_percent_of_the_mean_size": 18.0, "mean_absolute_difference_in_changes_between_members_as_percent_of_their_mean_size": 9.0}, "LDA against r²SCAN+rVV10": {"on_each_member's_sign": {"agree": 3, "disagree": 0}, "on_each_pair's_order": {"agree": 3, "disagree": 0}, "mean_difference": -0.591, "mean_absolute_difference_as_percent_of_the_mean_size": 27.7, "mean_absolute_difference_in_changes_between_members_as_percent_of_their_mean_size": 13.7}, "one-shot HSE06 against r²SCAN+rVV10": {"on_each_member's_sign": {"agree": 3, "disagree": 0}, "on_each_pair's_order": {"agree": 3, "disagree": 0}, "mean_difference": -0.00267, "mean_absolute_difference_as_percent_of_the_mean_size": 0.3, "mean_absolute_difference_in_changes_between_members_as_percent_of_their_mean_size": 7.5}}}, {"quantity": "the film's energy over the compound's usual crystal, against free O2 at 0 K, in meV per cation", "methods_and_checks": ["Single points, in VASP unless another code is named, on r²SCAN+rVV10 structures that the learned potential PET-MAD searched, at 0 K with static nuclei. One-shot HSE06 is HSE06's energy and levels on r²SCAN+rVV10's orbitals, without self-consistency. It hasn't been checked against measurements. A search with twice the effort, from another seed, found a lower form, by over 0.02 J/m², in 3 of 34 films with an ending or moved ions that keep their phase. The largest gain was 0.09 J/m², or 8% of their mean surface energy. The records give the forms so found, but a film with no such start may have missed as much."], "members": [{"member": "HfO2", "r²SCAN+rVV10": 678.8, "r²SCAN": 651.6, "PBEsol": 559.6, "LDA": 495.0, "one-shot HSE06": 675.3}, {"member": "ZrO2", "r²SCAN+rVV10": 624.8, "r²SCAN": 599.9, "PBEsol": 509.5, "LDA": 446.9, "one-shot HSE06": 626.5}, {"member": "Hf0.5Zr0.5O2", "r²SCAN+rVV10": 650.6, "r²SCAN": 624.6, "PBEsol": 533.8, "LDA": 470.3, "one-shot HSE06": 650.2}], "agreement": {"margin": 3.0, "all methods": {"on_each_member's_sign": {"agree": 3, "disagree": 0}, "on_each_pair's_order": {"agree": 3, "disagree": 0}}, "r²SCAN against r²SCAN+rVV10": {"on_each_member's_sign": {"agree": 3, "disagree": 0}, "on_each_pair's_order": {"agree": 3, "disagree": 0}, "mean_difference": -26.0, "mean_absolute_difference_as_percent_of_the_mean_size": 4.0, "mean_absolute_difference_in_changes_between_members_as_percent_of_their_mean_size": 4.3}, "PBEsol against r²SCAN+rVV10": {"on_each_member's_sign": {"agree": 3, "disagree": 0}, "on_each_pair's_order": {"agree": 3, "disagree": 0}, "mean_difference": -117.0, "mean_absolute_difference_as_percent_of_the_mean_size": 18.0, "mean_absolute_difference_in_changes_between_members_as_percent_of_their_mean_size": 7.2}, "LDA against r²SCAN+rVV10": {"on_each_member's_sign": {"agree": 3, "disagree": 0}, "on_each_pair's_order": {"agree": 3, "disagree": 0}, "mean_difference": -181.0, "mean_absolute_difference_as_percent_of_the_mean_size": 27.7, "mean_absolute_difference_in_changes_between_members_as_percent_of_their_mean_size": 10.9}, "one-shot HSE06 against r²SCAN+rVV10": {"on_each_member's_sign": {"agree": 3, "disagree": 0}, "on_each_pair's_order": {"agree": 3, "disagree": 0}, "mean_difference": -0.733, "mean_absolute_difference_as_percent_of_the_mean_size": 0.3, "mean_absolute_difference_in_changes_between_members_as_percent_of_their_mean_size": 9.6}}}, {"quantity": "the film's gap, in eV", "methods_and_checks": ["Single points, in VASP unless another code is named, on r²SCAN+rVV10 structures that the learned potential PET-MAD searched, at 0 K with static nuclei. One-shot HSE06 is HSE06's energy and levels on r²SCAN+rVV10's orbitals, without self-consistency. The crystals' ionisation energies in HSE06, one-shot or self-consistent, against 9 from photoemission on oxides and GaN: 7% off on average (our mark is 10%), and 3 are too large in size; the changes between them are 71% off (mark 50%), and 24 of 27 go the right way. This missed our marks. A search with twice the effort, from another seed, found a lower form, by over 0.02 J/m², in 3 of 34 films with an ending or moved ions that keep their phase. The largest gain was 0.09 J/m², or 8% of their mean surface energy. The records give the forms so found, but a film with no such start may have missed as much. One-shot gaps are wider than self-consistent ones by 10% in TiO2, 32% in CeO2, and within 5% of them in our other compounds that had both."], "members": [{"member": "HfO2", "r²SCAN+rVV10": 3.91, "one-shot HSE06": 5.47}, {"member": "ZrO2", "r²SCAN+rVV10": 3.65, "one-shot HSE06": 5.08}, {"member": "Hf0.5Zr0.5O2", "r²SCAN+rVV10": 3.67, "one-shot HSE06": 5.14}], "agreement": {"margin": 0.05, "one-shot HSE06 against r²SCAN+rVV10": {"on_each_member's_sign": {"agree": 3, "disagree": 0}, "on_each_pair's_order": {"agree": 2, "disagree": 0, "too_close_to_tell": 1}, "mean_difference": 1.49, "mean_absolute_difference_as_percent_of_the_mean_size": 39.7, "mean_absolute_difference_in_changes_between_members_as_percent_of_their_mean_size": 50.0}}}, {"quantity": "the crystal's ionisation energy through the film's faces, as their mean, in eV", "methods_and_checks": ["Single points, in VASP unless another code is named, on r²SCAN+rVV10 structures that the learned potential PET-MAD searched, at 0 K with static nuclei. One-shot HSE06 is HSE06's energy and levels on r²SCAN+rVV10's orbitals, without self-consistency. The crystals' ionisation energies in HSE06, one-shot or self-consistent, against 9 from photoemission on oxides and GaN: 7% off on average (our mark is 10%), and 3 are too large in size; the changes between them are 71% off (mark 50%), and 24 of 27 go the right way. This missed our marks. A search with twice the effort, from another seed, found a lower form, by over 0.02 J/m², in 3 of 34 films with an ending or moved ions that keep their phase. The largest gain was 0.09 J/m², or 8% of their mean surface energy. The records give the forms so found, but a film with no such start may have missed as much. One-shot gaps are wider than self-consistent ones by 10% in TiO2, 32% in CeO2, and within 5% of them in our other compounds that had both."], "members": [{"member": "HfO2", "r²SCAN+rVV10": 7.85, "one-shot HSE06": 8.59}, {"member": "ZrO2", "r²SCAN+rVV10": 7.83, "one-shot HSE06": 8.56}, {"member": "Hf0.5Zr0.5O2", "r²SCAN+rVV10": 7.84, "one-shot HSE06": 8.57}], "agreement": {"margin": 0.05, "one-shot HSE06 against r²SCAN+rVV10": {"on_each_member's_sign": {"agree": 3, "disagree": 0}, "on_each_pair's_order": {"agree": 0, "disagree": 0, "too_close_to_tell": 3}, "mean_difference": 0.733, "mean_absolute_difference_as_percent_of_the_mean_size": 9.4, "mean_absolute_difference_in_changes_between_members_as_percent_of_their_mean_size": null}}}, {"quantity": "the energy of the change from the bare film, against free O2 at 0 K, in eV for each (O added as a peroxide)", "methods_and_checks": ["Single points, in VASP unless another code is named, on r²SCAN+rVV10 structures that the learned potential PET-MAD searched, at 0 K with static nuclei. One-shot HSE06 is HSE06's energy and levels on r²SCAN+rVV10's orbitals, without self-consistency. It hasn't been checked against measurements. A search with twice the effort, from another seed, found a lower form, by over 0.02 J/m², in 3 of 34 films with an ending or moved ions that keep their phase. The largest gain was 0.09 J/m², or 8% of their mean surface energy. The records give the forms so found, but a film with no such start may have missed as much."], "members": [{"member": "HfO2", "r²SCAN+rVV10": 0.385, "r²SCAN": 0.501, "PBEsol": 0.336, "LDA": -0.009, "one-shot HSE06": 0.664}, {"member": "ZrO2", "r²SCAN+rVV10": 0.356, "r²SCAN": 0.466, "PBEsol": 0.285, "LDA": -0.054, "one-shot HSE06": 0.608}, {"member": "Hf0.5Zr0.5O2", "r²SCAN+rVV10": 0.37, "r²SCAN": 0.483, "PBEsol": 0.311, "LDA": -0.031, "one-shot HSE06": 0.636}], "agreement": {"margin": 0.03, "all methods": {"on_each_member's_sign": {"agree": 0, "disagree": 2, "too_close_to_tell": 1}, "on_each_pair's_order": {"agree": 0, "disagree": 0, "too_close_to_tell": 3}}, "r²SCAN against r²SCAN+rVV10": {"on_each_member's_sign": {"agree": 3, "disagree": 0}, "on_each_pair's_order": {"agree": 0, "disagree": 0, "too_close_to_tell": 3}, "mean_difference": 0.113, "mean_absolute_difference_as_percent_of_the_mean_size": 30.5, "mean_absolute_difference_in_changes_between_members_as_percent_of_their_mean_size": null}, "PBEsol against r²SCAN+rVV10": {"on_each_member's_sign": {"agree": 3, "disagree": 0}, "on_each_pair's_order": {"agree": 0, "disagree": 0, "too_close_to_tell": 3}, "mean_difference": -0.0597, "mean_absolute_difference_as_percent_of_the_mean_size": 16.1, "mean_absolute_difference_in_changes_between_members_as_percent_of_their_mean_size": null}, "LDA against r²SCAN+rVV10": {"on_each_member's_sign": {"agree": 0, "disagree": 2, "too_close_to_tell": 1}, "on_each_pair's_order": {"agree": 0, "disagree": 0, "too_close_to_tell": 3}, "mean_difference": -0.402, "mean_absolute_difference_as_percent_of_the_mean_size": 108.5, "mean_absolute_difference_in_changes_between_members_as_percent_of_their_mean_size": null}, "one-shot HSE06 against r²SCAN+rVV10": {"on_each_member's_sign": {"agree": 3, "disagree": 0}, "on_each_pair's_order": {"agree": 0, "disagree": 0, "too_close_to_tell": 3}, "mean_difference": 0.266, "mean_absolute_difference_as_percent_of_the_mean_size": 71.7, "mean_absolute_difference_in_changes_between_members_as_percent_of_their_mean_size": null}}}, {"quantity": "the mean surface stress, in N/m", "methods_and_checks": ["Single points, in VASP unless another code is named, on r²SCAN+rVV10 structures that the learned potential PET-MAD searched, at 0 K with static nuclei. One-shot HSE06 is HSE06's energy and levels on r²SCAN+rVV10's orbitals, without self-consistency. It hasn't been checked against measurements. A search with twice the effort, from another seed, found a lower form, by over 0.02 J/m², in 3 of 34 films with an ending or moved ions that keep their phase. The largest gain was 0.09 J/m², or 8% of their mean surface energy. The records give the forms so found, but a film with no such start may have missed as much."], "members": [{"member": "HfO2", "r²SCAN+rVV10": -0.43}, {"member": "ZrO2", "r²SCAN+rVV10": -0.5}, {"member": "Hf0.5Zr0.5O2", "r²SCAN+rVV10": -0.47}]}]}